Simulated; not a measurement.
{"formula": "C14H9Cl2N3O3S", "space_group": "P-1", "property": "Bader charges", "method": {"name": "r²SCAN+rVV10, with Bader's analysis of the density", "program": "our DFT code", "known_error": "In our tests on over 100 crystals, our DFT code's and VASP's mean charges of an element differed by 0.01 e in the median, and by about 0.3 e at most, in perchlorates, where our DFT code's match a calculation with all the electrons."}, "notes": ["Sites are numbered by element in the order of the structure's list, and are given only where an element's atoms differ by 0.05 e or more.", "A Bader charge is not an oxidation state: in a salt it's usually smaller, and in an alloy it also counts how the atoms share the space.", "Our own script averages the atoms' charges, and gives any maximum of the density on a bond between two like atoms of a non-metal or metalloid to those atoms."], "caution": "The crystal's structure or ground state is in some doubt; see the notes after the results.", "structure": {"cell": {"a": 6.866, "b": 8.085, "c": 13.775, "alpha": 73.75, "beta": 81.89, "gamma": 77.64}, "sites": [["C", "2i", 0.008, 0.2338, 0.0371], ["C", "2i", 0.0627, 0.6769, 0.1392], ["C", "2i", 0.103, 0.4052, 0.8358], ["C", "2i", 0.1092, 0.7615, 0.0389], ["C", "2i", 0.1454, 0.4599, 0.6492], ["C", "2i", 0.1727, 0.3165, 0.0113], ["C", "2i", 0.2202, 0.4021, 0.9114], ["C", "2i", 0.2437, 0.7442, 0.5515], ["C", "2i", 0.3051, 0.0192, 0.431], ["C", "2i", 0.3068, 0.8411, 0.4471], ["C", "2i", 0.3686, 0.112, 0.3351], ["C", "2i", 0.3731, 0.761, 0.3675], ["C", "2i", 0.4359, 0.0347, 0.2553], ["C", "2i", 0.4376, 0.8575, 0.2725], ["H", "2i", 0.1567, 0.6728, 0.1966], ["H", "2i", 0.1942, 0.6197, 0.7276], ["H", "2i", 0.1876, 0.5483, 0.4971], ["H", "2i", 0.2616, 0.3158, 0.0705], ["H", "2i", 0.2564, 0.0834, 0.4918], ["H", "2i", 0.3478, 0.4676, 0.8915], ["H", "2i", 0.3798, 0.622, 0.3787], ["H", "2i", 0.4898, 0.1116, 0.1828], ["H", "2i", 0.4919, 0.7934, 0.212], ["O", "2i", 0.2327, 0.8069, 0.6242], ["O", "2i", 0.3243, 0.3605, 0.3916], ["O", "2i", 0.4184, 0.3819, 0.2325], ["N", "2i", 0.1506, 0.5024, 0.7362], ["N", "2i", 0.2018, 0.5809, 0.5614], ["N", "2i", 0.3701, 0.2972, 0.3183], ["S", "2i", 0.0868, 0.277, 0.6381], ["Cl", "2i", 0.0504, 0.8705, 0.8382], ["Cl", "2i", 0.3212, 0.8555, 0.0097]], "relaxed_in": "r²SCAN+rVV10", "starting_structure": "a measured one from the Crystallography Open Database"}, "values": {"mean_charges_e": {"C": 0.22, "H": 0.19, "O": -0.74, "N": -0.76, "S": 0.09, "Cl": -0.22}, "charges_of_unlike_sites_e": {"C1": 0.1, "C2": 0.06, "C3": 0.4, "C4": 0.09, "C5": 0.69, "C6": 0.03, "C7": -0.01, "C8": 1.48, "C9": 0.02, "C10": 0.0, "C11": 0.25, "C12": -0.03, "C13": 0.02, "C14": 0.02, "H1": 0.12, "H2": 0.51, "H3": 0.48, "H4": 0.09, "H5": 0.15, "H6": 0.09, "H7": 0.11, "H8": 0.12, "H9": 0.08, "O1": -1.21, "O2": -0.52, "O3": -0.5, "N1": -1.34, "N2": -1.29, "N3": 0.36}, "mean_basin_volumes_Å3": {"C": 9.7, "H": 5.2, "O": 16.5, "N": 11.4, "S": 29.4, "Cl": 29.4}}, "ground_state": {"method": "r²SCAN+rVV10", "program": "our DFT code", "energy_above_hull_meV_per_atom": 369, "magnetic_order": "none"}, "notes_on_the_results": {"notes": ["The remaining notes are on the crystal's structure and ground state.", "Its volume ends 6% smaller than in the measured structure from which it began. The calculation leaves out thermal and zero-point expansion.", "In our tests on crystals of molecules, so narrow a gap in r²SCAN+rVV10 was typically 25 to 40% narrower than HSE06's, which may itself be too narrow."]}, "run_times": {"this_property": ["Our DFT code, r²SCAN+rVV10 single point with Bader charges (64 atoms, 64 k-points): 81 s on 16 vCPUs (Intel Xeon)."]}}